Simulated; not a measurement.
{"formula": "InAlSb2", "space_group": "R3m", "property": "point defect", "of": {"defect": "O on Sb's site", "site": ["Sb", "3a", 0, 0, 0.6199]}, "method": {"name": "HSE06 supercell at one k-point, with the atoms held where r²SCAN+rVV10 left them after a search in PBEsol, and corrected for its size", "program": "VASP 6.6.1, with our DFT code for the band gap and the permittivities, and pydefect 0.10.1 for the correction", "known_error": "Twenty donors' levels were 0.13 eV from measured ones on average, but the eight deeper than 0.1 eV were 0.3 off and the worst 1.2."}, "notes": ["Charges from +1 to −3 were calculated, in a supercell of 48 atoms whose images lie 11.9 Å apart. There, at one mean-value k-point, away from Γ, VASP relaxed 20 defect structures with PBEsol, and then, with r²SCAN+rVV10, the best at each charge that the defect held. A relaxation stops, often at its first step in the second functional, once it is predicted to gain under 4 meV more in the first or 8 meV in the second, and that gain is counted. One that runs out of steps may have up to 50 meV left. The size correction (after Kumagai and Oba) uses a static permittivity of 13.6 to 13.7 by axis. Of two sites it is on the one that is lowest at a charge of +1, by 0.41 eV in PBEsol. Its other charges were started only there, and on another site its levels may differ.", "Only the nearest neighbours are listed, so longer bonds may be left out.", "The remaining notes are on the crystal's structure and ground state.", "Without spin–orbit coupling, a narrow gap in r²SCAN+rVV10 of a compound of Sb, Te, Hg or Tl can be too wide as well as too narrow.", "With spin–orbit coupling a gap in r²SCAN+rVV10 is usually too narrow, so it needn't be nearer the real one than the gap without."], "structure": {"cell": {"a": 4.48, "c": 21.959}, "sites": [["In", "3a", 0, 0, 0], ["Al", "3a", 0, 0, 0.4989], ["Sb", "3a", 0, 0, 0.1285], ["Sb", "3a", 0, 0, 0.6199]], "relaxed_in": "r²SCAN+rVV10", "starting_structure": "a calculated one from the Alexandria database"}, "values": {"host_band_gap_eV": 1.16, "stable_charges": [1, -1], "transition_levels": [{"charges": "+1/-1", "above_valence_band_eV": 0.34, "below_conduction_band_eV": 0.82}]}, "ground_state": {"method": "r²SCAN+rVV10", "program": "our DFT code", "energy_above_hull_meV_per_atom": 15, "magnetic_order": "none"}, "notes_on_the_results": {"notes": ["VASP then ran HSE06 on five of the defect's structures and on the perfect cell, with the atoms held. Those are the states that were stable in r²SCAN or might become so, and the hybrid hasn't tested any other charge. The valence-band top is the perfect cell's highest level, moved by r²SCAN's step from its k-point to the true top, and the gap of 1.2 eV is HSE06's by our DFT code. These values leave out spin–orbit coupling, which narrows the ground state's gap by 0.22 eV.", "As the Fermi level rises through the gap, the defect's charge goes from +1 to −1. (+1/−1) lies 0.34 eV above the valence-band top and 0.82 eV below the conduction-band bottom. It takes more than one electron at once (negative U), and there the charge 0 lies 0.15 eV higher.", "Counting from the valence-band top, the study from r²SCAN+rVV10's energies, in the same gap, has (+1/−1) at 0.24 eV.", "At a charge of +1, it has 1 Al at 1.85 Å and 3 In at 2.45 Å, where Sb had 1 Al at 2.66 Å and 3 In at 2.78 Å. At a charge of −1, it has 1 Al at 1.76 Å and 2 In at 2.19 to 2.43 Å, where Sb had 1 Al at 2.66 Å and 3 In at 2.78 Å (of which 1 In is now 3.09 Å away), and lies 0.8 Å off the site, and one In atom has moved 1.0 Å towards the defect's site.", "The remaining notes are on the crystal's structure and ground state.", "The crystal lies 15 meV per atom above another structure of this formula, one from Alexandria in space group I-42d."]}, "run_times": {"this_property": ["Our DFT code, r²SCAN single point, 2 runs (4 atoms): 4 s (108 k-points) and 7 s (338 k-points) on 4 vCPUs (AMD EPYC).", "Our DFT code, r²SCAN single point with band energies, 3 runs (4 atoms, 196 k-points): from 6 s (bands at 3 k-points) to 10 s (bands at 98 k-points) on 4 vCPUs (AMD EPYC), summing to 25 s.", "Our DFT code, HSE06 single point (4 atoms, 108 k-points): 15 s on 16 vCPUs (AMD EPYC).", "Our DFT code, r²SCAN DFPT Γ-point phonons, permittivity and Born charges with their ground state (4 atoms, 196 k-points, 9×9×9 k-mesh for the density and further k-points of its own for the field's response): 57 s on 16 vCPUs (AMD EPYC).", "pydefect, finite-size charge corrections, 25 runs: 2 s each on 4 vCPUs (Intel Xeon), summing to 50 s.", "Its runs, timed or not, include those on the perfect crystal, and the semilocal search for the defect's structures."]}}